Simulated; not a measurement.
{"formula": "Zr3NbMn8", "space_group": "Cm", "property": "electric field gradients and quadrupole couplings", "method": {"name": "r²SCAN", "program": "dft", "known_error": "In our tests on 74 crystals, none a known magnet or with a U, 83 quadrupole couplings lay typically 10% from the measured ones, but small ones can be far off, and in four salts with nearly degenerate d orbitals Fe's Mössbauer splittings were mostly 1.6 to 3 times too large."}, "notes": ["The gradients are for atoms at rest. Vzz is the tensor's principal value of largest size. A coupling is the size of eQVzz/h, for the isotope's tabulated quadrupole moment Q (Stone, IAEA, INDC(NDS)-0833, 2021). A site's number counts its element's sites in the structure's order.", "The gradients are those of the magnetic state, whose order, uneven filling of the orbitals or slight distortion can give a site a gradient or an asymmetry that the structure's symmetry forbids. Where it makes a site's atoms differ, the largest is given. An NQR line leaves out the hyperfine field of that order, which would split it.", "The remaining notes are on the crystal's structure and ground state.", "A non-collinear magnetic order, of which none was calculated, may be lower.", "r²SCAN can give a metal moments that are too large, or that the real one lacks, and can choose the wrong order.", "r²SCAN's large moments on Mn made several metals' volumes over 5% too large in our tests."], "caution": "Some of these results are doubtful; see the notes after them.", "values": {"sites": {"Zr1": {"Vzz_1e21_V_per_m2": 2.28, "asymmetry": 0.83, "isotope": "91Zr", "quadrupole_coupling_size_MHz": 9.68, "highest_NQR_line_MHz": 2.63}, "Zr2": {"Vzz_1e21_V_per_m2": 0.75, "asymmetry": 0.15, "isotope": "91Zr", "quadrupole_coupling_size_MHz": 3.21, "highest_NQR_line_MHz": 0.959}, "Zr3": {"Vzz_1e21_V_per_m2": -3.65, "asymmetry": 0.94, "isotope": "91Zr", "quadrupole_coupling_size_MHz": 15.5, "highest_NQR_line_MHz": 4.15}, "Nb": {"Vzz_1e21_V_per_m2": -3.58, "asymmetry": 0.62, "Vzz_axis": "at 41° to its shortest bond (to Mn)", "isotope": "93Nb", "quadrupole_coupling_size_MHz": 27.7, "highest_NQR_line_MHz": 4.46}, "Mn1": {"Vzz_1e21_V_per_m2": -2.05, "asymmetry": 0.21, "isotope": "55Mn", "quadrupole_coupling_size_MHz": 16.4, "highest_NQR_line_MHz": 4.87}, "Mn2": {"Vzz_1e21_V_per_m2": 0.79, "asymmetry": 0.93, "isotope": "55Mn", "quadrupole_coupling_size_MHz": 6.29, "highest_NQR_line_MHz": 1.68}, "Mn3": {"Vzz_1e21_V_per_m2": 1.03, "asymmetry": 0.51, "isotope": "55Mn", "quadrupole_coupling_size_MHz": 8.22, "highest_NQR_line_MHz": 2.36}, "Mn4": {"Vzz_1e21_V_per_m2": 1.53, "asymmetry": 0.61, "isotope": "55Mn", "quadrupole_coupling_size_MHz": 12.2, "highest_NQR_line_MHz": 3.44}, "Mn5": {"Vzz_1e21_V_per_m2": -1.39, "asymmetry": 0.78, "isotope": "55Mn", "quadrupole_coupling_size_MHz": 11.1, "highest_NQR_line_MHz": 3.04}, "Mn6": {"Vzz_1e21_V_per_m2": -1.92, "asymmetry": 0.24, "isotope": "55Mn", "quadrupole_coupling_size_MHz": 15.3, "highest_NQR_line_MHz": 4.55}}}, "structure": {"cell": {"a": 8.781, "b": 5.231, "c": 8.901, "beta": 108.88}, "sites": [["Zr", "2a", 0, 0, 0], ["Zr", "2a", 0.1467, 0, 0.373], ["Zr", "2a", 0.5238, 0, 0.5072], ["Nb", "2a", 0.6234, 0, 0.8752], ["Mn", "2a", 0.0745, 0, 0.692], ["Mn", "2a", 0.312, 0, 0.9407], ["Mn", "2a", 0.5737, 0, 0.1845], ["Mn", "2a", 0.8323, 0, 0.4361], ["Mn", "4b", 0.3221, 0.2513, 0.1847], ["Mn", "4b", 0.3254, 0.2499, 0.6912]], "relaxed_in": "r²SCAN", "starting_structure": "a calculated one, made by putting other elements into a structure from the Materials Project or the Crystallography Open Database and relaxing it with the learned potential PET-OMat"}, "ground_state": {"method": "r²SCAN", "program": "dft", "energy_above_hull_meV_per_atom": 34, "magnetic_order": "ferrimagnetic", "kind_of_order_is_decided_in_this_method": false}, "notes_on_the_results": {"notes": ["By Löwdin's projections, Nb's d orbitals hold 4.49 electrons, and dxy + dx²−y² − (dxz + dyz)/2 − dz² is −0.01, with z along the axis of Vzz. These counts move charge from anions to cations, so they compare only between sites with like neighbours, and to about 0.03 electron. A positive imbalance makes Vzz more positive, but uneven p orbitals, which aren't counted, often outweigh it.", "At Zr1, Zr2, Zr3, Mn1, Mn2, Mn3, Mn4, Mn5 and Mn6, a coarser mesh of k-points may change the gradient by up to a quarter, or by 0.04 × 10²¹ V/m² where it is small.", "Where the asymmetry is near 1, Vzz's sign and axis say little.", "The remaining notes are on the crystal's structure and ground state.", "The crystal's relaxation began in space group R3m with 12 atoms in the primitive cell, and didn't keep that symmetry.", "The magnetic order is undecided, since the lowest states are too close to rank with confidence.", "Against the structure on which the magnetic orders were first compared, the lowest one's relaxation strains the crystal by up to 3.2% and shifts atoms by up to 0.12 Å."]}, "run_times": {"this_property": ["r²SCAN single point with electric field gradients, 2 runs (12 atoms, spin-polarised): 86 s (480 k-points) and 2.9 min (1,014 k-points) on 16 vCPUs (AMD EPYC).", "r²SCAN single point (12 atoms, 480 k-points, spin-polarised): 1.8 min on 16 vCPUs (AMD EPYC).", "Together these used 98 vCPU-minutes."]}}